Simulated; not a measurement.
{"material": "amorphous SiO₂/largely crystalline HfO₂ with an oxide layer of 50% Nb and 50% Y", "family": "dipole layers between amorphous silica and largely crystalline hafnia", "design": {"dopant": "Nb", "codopant": "Y", "share": 50}, "added_cations_1e14_per_cm2": {"Nb": 3.63, "Y": 3.63}, "method": "Learned potentials made this structure. NEP89 quenched the two films, and PET-MAD relaxed them, and then, with every mass set to 25 u, melted the middle of the stack at 5000 K, held it at 3200 K for 4.5 ps, cooled it to 1400 K in 9 ps and then to 100 K, and relaxed it. r²SCAN at 500 eV (PAW, Γ point, dipole correction) then relaxed it for up to 12 steps, towards 0.12 eV/Å. Atoms tagged 0 stayed where the potentials put them, and those tagged 2 moved as one body. The undoped stacks' and crystalline oxides' values were calculated beforehand in the DFT code, with the same PAW files. A threshold shift is the vacuum step of a blank, which is the same stack with a layer of HfO₂, less this stack's.", "check_against_measurements": "This method missed its check: for six elements, differences between mean shifts were 0.32 V off, where 0.25 was allowed and predicting no change gives 0.44. That supports a large change's direction, and not its size. The other quantities are unchecked. No measured shift was compared for Nb. Measured with Y alone, in other stacks: −0.14 V for 0.1 nm of its oxide, and −0.22 V for 0.7 nm (Zheng et al., IEEE Transactions on Electron Devices, 2022).", "limits": "There is no silicon channel, gate metal or fixed charge, and the layer was put at the interface by hand. The potentials have no explicit long-range electrostatics. PET-MAD's energies favour large dipoles more than r²SCAN's do, so it probably exaggerates differences between layers. The slab's free faces can set its gap. The melt's height is fixed by an assumed volume for each oxide, which the added thickness mostly repeats.", "note": "This is one small glass. Its step scatters from glass to glass by 0.6 to 1.2 V, depending on the layer, so only the mean of many is a prediction. A state's shares are as the DFT code divides it among the atoms, and another division would give other shares.", "zero_of_the_shifts": "The blank only adds HfO₂ to HfO₂, which should shift nothing, yet its vacuum step lies 0.26 ± 0.05 V from that of the stack with no layer, for an unknown cause. So the zero of these shifts is unsure by about that much, and those from the blank were mostly more negative than the measured ones. This layer's mean shift is negative from the blank and positive from the stack with no layer, so the calculation doesn't show which way it moves a threshold.", "threshold_shift_of_all_cells_V": {"mean": -0.158, "standard_error": 0.061, "cells": 126, "mean_from_the_stack_with_no_layer": 0.104}, "r2SCAN": {"vacuum_step_hafnia_less_silica_eV": -0.79, "slab_gap_eV": 3.265, "highest_filled_state_shares": {"O": 0.95, "Si": 0.0, "Hf": 0.03, "Y": 0.01, "Nb": 0.0}, "lowest_empty_state_shares": {"O": 0.31, "Si": 0.0, "Hf": 0.06, "Y": 0.0, "Nb": 0.64}, "threshold_shift_V": -0.176, "largest_force_left_eV_per_angstrom": 0.266, "dopants": {"Nb": {"effective_coordination_number": 4.62, "oxygen_bond_angstrom": 1.92, "share_of_its_oxygens_on_Si": 0.21, "share_of_its_oxygens_on_Hf": 0.68}, "Y": {"effective_coordination_number": 5.14, "oxygen_bond_angstrom": 2.261, "share_of_its_oxygens_on_Si": 0.32, "share_of_its_oxygens_on_Hf": 0.58}}, "Si_O_Si_bridges": 43, "oxygens_on_one_Si": 10, "O_O_bonds": 0}, "HSE06_on_that_structure": {"vacuum_step_hafnia_less_silica_eV": -0.868, "slab_gap_eV": 4.364}, "structure_from_the_learned_potentials": {"cell_angstrom": [10.5, 10.5, 29.0], "elements": "O Si Si Si O O O Si O O O O O O O Si O O Si Si O O Si O O Si O O Si O Si O Si O Si O O O Si O O O O O Si Si O O O Si O O O O Si O O Si O O O O O Si O Si O Si Si Si O O O O Hf O O O Hf Hf O Hf O Hf Hf O O Hf O O O O Hf O O O O Hf Hf O O O Hf O O Hf O O O O Hf O Hf Hf O O Hf Hf Hf O O O O O O O O O Hf O O Hf Hf Hf Hf O O O O Hf O O O O O Y O O O O Y O O O Nb Nb Nb O O O Y O O O O Nb Y O", "tags": "000101011001010100111011011100010111100000010000100101010111101011000101121212111112222212121112122222221121222112121211212212111121221211222111111111111111111111111111", "positions_angstrom": [[7.743, 0.365, 5.397], [9.655, 6.299, 8.016], [7.18, 1.645, 6.272], [8.352, 5.452, 10.422], [1.966, 5.513, 5.599], [2.691, 3.887, 9.532], [10.245, 7.582, 7.231], [2.639, 9.508, 10.128], [9.51, 0.536, 9.885], [6.762, 8.245, 5.202], [7.498, 1.3, 7.85], [5.832, 10.389, 12.616], [8.402, 5.485, 7.365], [6.595, 3.621, 16.332], [0.429, 5.288, 7.937], [6.226, 1.511, 12.824], [3.124, 0.401, 6.623], [3.268, 7.054, 7.361], [1.991, 7.075, 12.003], [3.197, 4.28, 11.01], [8.42, 3.936, 9.929], [9.973, 4.476, 5.646], [5.358, 6.013, 10.863], [5.142, 6.863, 12.23], [5.882, 6.712, 7.19], [10.032, 5.59, 12.926], [6.863, 6.047, 10.367], [5.933, 1.708, 11.144], [1.796, 0.036, 7.493], [5.55, 1.588, 6.073], [4.544, 6.226, 7.948], [1.664, 0.157, 10.724], [3.195, 3.532, 8.04], [9.262, 6.515, 9.558], [1.124, 2.834, 12.4], [1.198, 1.789, 13.63], [0.331, 4.161, 12.85], [1.057, 1.199, 8.388], [6.973, 10.341, 8.399], [4.412, 6.795, 5.063], [4.245, 4.676, 7.566], [9.366, 8.758, 5.211], [4.045, 2.17, 8.148], [4.803, 4.484, 11.094], [7.913, 9.271, 5.792], [8.308, 4.665, 5.968], [7.144, 5.593, 5.164], [2.264, 9.379, 8.539], [0.333, 2.301, 11.036], [2.872, 6.86, 5.784], [5.365, 10.351, 8.041], [4.56, 6.561, 9.538], [7.734, 9.245, 7.44], [2.271, 8.127, 10.828], [6.051, 6.814, 5.578], [7.797, 1.807, 13.046], [7.751, 3.126, 5.942], [5.59, 0.048, 10.988], [6.691, 0.468, 16.37], [6.878, 10.136, 10.019], [0.438, 6.812, 12.354], [1.903, 3.441, 7.028], [8.75, 5.499, 11.983], [0.908, 4.65, 6.505], [2.541, 5.66, 11.482], [5.338, 6.541, 13.852], [0.64, 10.018, 6.522], [0.274, 8.526, 6.031], [4.538, 0.976, 7.191], [0.523, 1.013, 9.944], [1.712, 7.989, 5.393], [5.373, 2.381, 13.832], [3.365, 4.016, 20.222], [2.111, 5.744, 22.116], [9.652, 2.195, 19.762], [10.084, 2.249, 21.909], [4.021, 5.763, 14.606], [2.112, 9.244, 22.118], [4.557, 2.253, 19.884], [4.666, 5.78, 19.813], [3.037, 5.612, 18.364], [9.76, 5.695, 19.75], [0.91, 8.212, 15.47], [3.578, 9.243, 23.516], [6.242, 0.5, 22.414], [7.357, 2.251, 22.117], [4.829, 5.749, 21.932], [6.242, 7.498, 22.414], [0.668, 2.474, 18.475], [4.872, 0.497, 23.889], [9.488, 3.796, 16.034], [7.688, 4.0, 23.933], [9.759, 9.23, 19.791], [5.85, 2.185, 18.415], [0.764, 4.181, 20.292], [7.354, 9.25, 22.119], [3.423, 0.576, 20.079], [3.577, 2.243, 23.516], [8.834, 2.248, 23.497], [10.127, 7.499, 23.864], [7.686, 0.501, 23.932], [10.083, 5.748, 21.909], [3.576, 5.743, 23.514], [4.829, 9.249, 21.933], [0.766, 7.492, 20.165], [1.947, 0.626, 18.615], [2.429, 7.493, 23.932], [5.947, 0.408, 20.234], [2.43, 3.993, 23.932], [4.873, 7.495, 23.889], [0.998, 0.494, 22.397], [5.932, 4.012, 20.236], [2.103, 7.557, 18.529], [0.998, 3.993, 22.394], [0.56, 5.658, 18.138], [2.429, 0.493, 23.937], [7.077, 3.897, 18.379], [8.834, 5.747, 23.496], [5.171, 3.96, 15.034], [5.887, 5.625, 18.225], [10.128, 3.995, 23.865], [8.53, 5.414, 17.971], [10.125, 0.498, 23.864], [4.873, 3.997, 23.89], [3.308, 7.665, 16.587], [4.83, 2.25, 21.933], [5.933, 7.483, 20.24], [3.336, 3.041, 15.538], [4.588, 9.266, 19.818], [3.455, 7.5, 19.977], [2.112, 2.242, 22.118], [7.095, 0.474, 18.412], [0.997, 7.494, 22.394], [8.833, 9.248, 23.497], [9.896, 9.13, 16.438], [7.356, 5.749, 22.117], [3.064, 9.395, 18.376], [8.639, 3.937, 19.956], [7.688, 7.498, 23.931], [6.242, 3.999, 22.415], [10.083, 9.248, 21.909], [8.368, 2.129, 18.03], [0.664, 0.444, 20.194], [8.619, 0.466, 19.992], [2.677, 3.128, 12.018], [5.092, 9.47, 15.943], [8.913, 7.355, 16.472], [8.503, 9.406, 18.065], [8.729, 7.439, 19.846], [3.09, 2.436, 18.353], [8.346, 2.061, 10.804], [0.572, 9.192, 18.167], [9.414, 0.212, 15.505], [1.615, 0.782, 16.58], [2.44, 1.489, 15.106], [9.867, 5.525, 16.282], [2.026, 4.009, 18.837], [6.307, 5.245, 13.988], [4.181, 9.975, 10.483], [3.675, 0.191, 14.842], [7.302, 7.392, 18.186], [2.662, 7.611, 13.373], [1.319, 5.534, 15.722], [9.567, 5.91, 14.418], [5.679, 7.856, 14.703], [2.328, 7.003, 15.18], [8.204, 1.936, 15.572], [5.782, 9.208, 18.137]]}, "structure_after_r2SCAN": {"cell_angstrom": [10.5, 10.5, 29.0], "elements": "O Si Si Si O O O Si O O O O O O O Si O O Si Si O O Si O O Si O O Si O Si O Si O Si O O O Si O O O O O Si Si O O O Si O O O O Si O O Si O O O O O Si O Si O Si Si Si O O O O Hf O O O Hf Hf O Hf O Hf Hf O O Hf O O O O Hf O O O O Hf Hf O O O Hf O O Hf O O O O Hf O Hf Hf O O Hf Hf Hf O O O O O O O O O Hf O O Hf Hf Hf Hf O O O O Hf O O O O O Y O O O O Y O O O Nb Nb Nb O O O Y O O O O Nb Y O", "tags": "000101011001010100111011011100010111100000010000100101010111101011000101121212111112222212121112122222221121222112121211212212111121221211222111111111111111111111111111", "positions_angstrom": [[7.743, 0.365, 5.397], [9.655, 6.299, 8.016], [7.18, 1.645, 6.272], [8.266, 5.366, 10.298], [1.966, 5.513, 5.599], [2.679, 3.889, 9.519], [10.245, 7.582, 7.231], [2.599, 9.504, 10.136], [9.429, 0.67, 9.9], [6.762, 8.245, 5.202], [7.498, 1.3, 7.85], [5.865, 10.249, 12.53], [8.402, 5.485, 7.365], [6.458, 3.369, 16.119], [0.429, 5.288, 7.937], [6.225, 1.366, 12.725], [3.124, 0.401, 6.623], [3.268, 7.054, 7.361], [1.85, 6.996, 11.913], [3.226, 4.259, 10.984], [8.121, 3.933, 9.618], [9.973, 4.476, 5.646], [5.342, 6.026, 10.869], [5.019, 6.853, 12.225], [5.882, 6.712, 7.19], [10.039, 5.447, 12.722], [6.889, 6.136, 10.542], [6.006, 1.578, 11.044], [1.796, 0.036, 7.493], [5.55, 1.588, 6.073], [4.544, 6.226, 7.948], [1.571, 0.126, 10.706], [3.195, 3.532, 8.04], [9.218, 6.468, 9.549], [1.19, 2.798, 12.309], [1.129, 1.659, 13.435], [0.501, 4.14, 12.837], [1.057, 1.199, 8.388], [6.973, 10.341, 8.399], [4.412, 6.795, 5.063], [4.245, 4.676, 7.566], [9.366, 8.758, 5.211], [4.045, 2.17, 8.148], [4.831, 4.474, 11.039], [7.913, 9.271, 5.792], [8.308, 4.665, 5.968], [7.144, 5.593, 5.164], [2.264, 9.379, 8.539], [0.38, 2.389, 10.924], [2.872, 6.86, 5.784], [5.365, 10.351, 8.041], [4.596, 6.573, 9.525], [7.734, 9.245, 7.44], [2.272, 8.128, 10.864], [6.051, 6.814, 5.578], [7.756, 1.752, 13.024], [7.751, 3.126, 5.942], [5.612, -0.074, 10.91], [6.5, 0.273, 16.122], [6.859, 9.933, 9.965], [0.281, 6.654, 11.939], [1.903, 3.441, 7.028], [8.823, 4.954, 11.783], [0.908, 4.65, 6.505], [2.572, 5.636, 11.462], [5.289, 6.375, 13.786], [0.64, 10.018, 6.522], [0.274, 8.526, 6.031], [4.538, 0.976, 7.191], [0.475, 1.034, 9.917], [1.712, 7.989, 5.393], [5.234, 2.206, 13.618], [3.038, 3.779, 19.99], [1.751, 5.532, 21.848], [9.37, 1.981, 19.509], [9.724, 2.037, 21.642], [3.93, 5.569, 14.433], [1.752, 9.032, 21.851], [4.263, 2.015, 19.617], [4.315, 5.579, 19.533], [2.695, 5.357, 18.1], [9.421, 5.503, 19.494], [0.736, 7.56, 16.038], [3.217, 9.031, 23.248], [5.882, 0.288, 22.147], [6.997, 2.039, 21.849], [4.469, 5.537, 21.664], [5.882, 7.286, 22.147], [0.379, 2.248, 18.198], [4.512, 0.285, 23.621], [9.259, 3.738, 15.726], [7.328, 3.788, 23.665], [9.407, 9.023, 19.566], [5.585, 1.97, 18.159], [0.431, 3.954, 20.008], [6.994, 9.038, 21.852], [3.087, 0.34, 19.822], [3.217, 2.03, 23.249], [8.474, 2.036, 23.229], [9.766, 7.286, 23.596], [7.326, 0.289, 23.664], [9.723, 5.535, 21.642], [3.216, 5.531, 23.246], [4.469, 9.036, 21.665], [0.413, 7.307, 19.89], [1.631, 0.412, 18.38], [2.069, 7.28, 23.665], [5.6, 0.206, 19.978], [2.069, 3.781, 23.664], [4.513, 7.282, 23.622], [0.637, 0.281, 22.13], [5.596, 3.796, 19.977], [1.699, 7.401, 18.177], [0.637, 3.781, 22.127], [0.221, 5.545, 17.893], [2.069, 0.281, 23.67], [6.806, 3.696, 18.171], [8.474, 5.535, 23.229], [5.078, 3.739, 14.839], [5.56, 5.377, 17.954], [9.768, 3.783, 23.597], [8.23, 5.212, 17.734], [9.765, 0.286, 23.597], [4.513, 3.785, 23.623], [3.279, 7.328, 16.417], [4.47, 2.038, 21.666], [5.576, 7.262, 19.957], [3.268, 2.852, 15.379], [4.233, 9.03, 19.535], [3.102, 7.288, 19.628], [1.752, 2.03, 21.851], [6.798, 0.268, 18.184], [0.637, 7.282, 22.127], [8.473, 9.036, 23.229], [9.588, 8.848, 16.269], [6.996, 5.536, 21.85], [2.746, 9.197, 18.038], [8.325, 3.715, 19.718], [7.327, 7.286, 23.664], [5.882, 3.787, 22.148], [9.722, 9.036, 21.642], [8.128, 1.907, 17.786], [0.324, 0.276, 19.968], [8.279, 0.255, 19.745], [2.757, 3.066, 11.972], [4.899, 9.301, 15.726], [8.541, 7.12, 16.172], [8.201, 9.18, 17.781], [8.37, 7.237, 19.558], [2.816, 2.21, 18.106], [8.394, 2.281, 10.858], [0.236, 9.115, 17.995], [9.296, -0.097, 15.216], [1.453, 0.606, 16.315], [2.348, 1.322, 14.909], [9.692, 5.433, 16.067], [1.745, 3.767, 18.591], [6.229, 5.064, 13.816], [4.138, 9.973, 10.466], [3.529, 0.003, 14.556], [6.952, 7.154, 17.873], [2.24, 7.419, 13.428], [1.223, 5.063, 15.595], [9.618, 5.944, 14.164], [5.665, 7.611, 14.719], [2.243, 6.535, 15.142], [8.144, 1.706, 15.469], [5.491, 9.038, 17.899]]}, "run_times": ["melt and quench of 2 cells with the learned potential PET-MAD, 64 runs (168 atoms): 2,430 to 6,181 s each on 4 vCPUs (AMD EPYC, Intel Xeon).", "r²SCAN relaxation, 128 runs (168 atoms): 105 to 1,023 s each on 16 vCPUs (AMD EPYC, Intel Xeon).", "HSE06 single point, 4 runs (168 atoms): 433 to 1,474 s each on 16 vCPUs (AMD EPYC, Intel Xeon)."]}